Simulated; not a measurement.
{"formula": "LiNO3", "space_group": "R-3c", "property": "orbital make-up of the electronic states", "method": {"name": "r²SCAN, with Löwdin's projections of the states", "program": "our DFT code", "known_error": "In our tests on 61 crystals, our DFT code and VASP agreed within 0.05 eV on a centre and 1 point on a share nine times in ten, but another choice of orbitals often changes a share by 10 to 60% of itself, and typically moves a centre by 0.1 eV, or by 0.3 for an early metal's d and 0.7 for a metal's p."}, "notes": ["Our DFT code projects the states on free atoms' orbitals, made orthogonal by Löwdin's method, and our own script averages over energy, so counts and shares are approximate.", "A shell's centre is the mean energy of the middle 80% of its filled states, over all its element's atoms, and its marks are the means around their 10% and 90% points. Its count includes its share of the bonds, so a formally empty shell has one too.", "What a shell has below the lowest energy that is counted, as in the 2s bands of N, O and F, is left out, so its count can be short.", "Energies are from the valence-band top, and states are counted down to −12 eV. A shell may have gaps between its marks, so its centre is a mean and needn't be a level. Weight in a distant band can pull a mark far out, and the centre too.", "The shares of the highest filled and the lowest empty state are means over any states that are degenerate with them. Those within 0.3 eV can differ, since a flatter band nearby can outweigh that state.", "The rest of the states lies in shells that aren't named, such as most elements' outer s, or in no orbital, as between the atoms. Most metals' empty p shells aren't projected on, so their neighbours' counts and shares take in part of that weight.", "The remaining notes are on the crystal's structure and ground state.", "The gap in r²SCAN is typically 20 to 30% too narrow, by our tests."], "structure": {"cell": {"a": 4.676, "c": 14.959}, "sites": [["Li", "6b", 0, 0, 0], ["N", "6a", 0, 0, 0.25], ["O", "18e", 0.2675, 0, 0.25]], "relaxed_in": "r²SCAN", "starting_structure": "a calculated one from the Materials Project"}, "values": {"filled_shells": {"N 2p": {"electrons_per_atom": 1.8, "centre_eV": -7.73, "lower_mark_eV": -8.3, "upper_mark_eV": -7.2}, "O 2p": {"electrons_per_atom": 4.5, "centre_eV": -3.15, "lower_mark_eV": -8.2, "upper_mark_eV": -0.5}}, "shares_within_0.3_eV_of_the_valence_band_top_percent": {"O 2p": 99, "the rest": 1}, "shares_within_0.3_eV_of_the_conduction_band_bottom_percent": {"O 2p": 53, "N 2p": 41, "the rest": 6}, "shares_of_the_highest_filled_state_percent": {"O 2p": 100}, "shares_of_the_lowest_empty_state_percent": {"O 2p": 49, "N 2p": 43, "the rest": 8}}, "ground_state": {"method": "r²SCAN", "program": "our DFT code", "energy_above_hull_meV_per_atom": 0, "magnetic_order": "none"}, "run_times": {"this_property": ["Our DFT code, r²SCAN single point with density of states (10 atoms, 7×7×7 k-mesh, 14×14×14 k-mesh for the density of states): 6 s on 16 vCPUs (AMD EPYC)."]}}